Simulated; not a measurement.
{"formula": "KFe(SeO4)2", "space_group": "C2/m", "property": "altermagnetism and spin splitting", "method": {"name": "r²SCAN+U (U = 2.5 eV on Fe)", "program": "dft", "known_error": "Its classing of a given order agreed with a second analysis for all 137 antiferromagnets in our tests, so it is as sure as the calculated order and structure."}, "notes": ["In the calculated order, spins are opposed in half of the Fe–Fe pairs at 4.99 Å and in all at 5.45 Å. The real crystal's pattern can be another.", "The remaining notes are on the crystal's structure and ground state.", "In our tests on oxides, the gap in r²SCAN with a U missed measured ones by 0.5 eV on average, and was about as often too wide as too narrow.", "r²SCAN+U can choose the wrong magnetic order, or give one to a crystal that really has none."], "structure": {"cell": {"a": 8.351, "b": 5.448, "c": 7.949, "beta": 95.47}, "sites": [["K", "2a", 0, 0, 0], ["Fe", "2c", 0, 0, 0.5], ["Se", "4i", 0.3749, 0, 0.7025], ["O", "4i", 0.2367, 0, 0.5399], ["O", "4i", 0.3099, 0, 0.8872], ["O", "8j", 0.0097, 0.2545, 0.3153]], "relaxed_in": "r²SCAN+U (U = 2.5 eV on Fe)", "starting_structure": "a calculated one, made by putting other elements into a structure from the Materials Project or the Crystallography Open Database and relaxing it with the learned potential PET-OMat"}, "values": {"is_altermagnet": false, "largest_spin_moment_within_a_sphere_μB": 4.03}, "ground_state": {"method": "r²SCAN+U", "program": "dft", "energy_above_hull_meV_per_atom": 0, "magnetic_order": "antiferromagnetic"}, "notes_on_the_results": {"notes": ["It isn't an altermagnet, since a translation takes one spin's atoms to the other's, which makes the two spins' bands the same at every k-point. None of the orders that were searched is one."]}}